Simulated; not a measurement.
{"material": "amorphous Al₀.₈Si₀.₂O₁.₆ on SiGe₃", "family": "amorphous insulators on silicon, germanium and other cubic channels", "design": {"channel": "SiGe3", "host": "Al", "guest": "Si", "share": 0.2, "nitrogen": 0}, "what": "one periodic stack of amorphous Al₀.₈Si₀.₂O₁.₆ and SiGe₃(001), with two interfaces", "formula": "Al44Ge64O104Si35", "method": "A stack is periodic, with two abrupt interfaces on SiGe₃(001), and has no native oxide, interlayer, hydrogen or fixed charge. The insulator has just enough extra anions to take the electrons of the faces' cut bonds. The channel is an unstrained, ordered cell of eight atoms, and not a random alloy. The insulator was melted and quenched between the faces by the learned potential PET-MAD, with every mass set to 25 u, under restraints that keep the channel whole, its back bonds free of anions, the anions apart and the film unpolarised. Then r²SCAN relaxed it for up to about eight steps at one k-point, with the channel's inner planes held, and lined up the two sides by the potentials at their atoms. The insulator's edges are medians over 6 cells of the glass alone, which PET-MAD quenched and r²SCAN relaxed. They are from PBE0 with 1/ε∞ of exact exchange, in one snapshot of PET-MAD's zero-point and 300 K vibrations. The channel's edges are HSE06's at r²SCAN's lattice, with the valence edge raised as spin–orbit coupling raises r²SCAN's. The code is our DFT code, but for the channel's lattice and spin–orbit shift and the glass's ε∞, which are VASP's.", "check_against_measurements": {"summary": "This method failed its check, against internal photoemission from one group on 12 channels and photoemission from seven groups on silicon. Between channels, a change in the insulator's conduction edge over the channel's valence edge was 0.68 eV off (root mean square), where 0.5 was allowed and predicting no change gives 0.70. A change of insulator was 0.69 eV off for electrons, against 0.64, and 0.87 for holes, against 0.92. Without silica, both were about twice as far off as predicting no change. Against internal photoemission, the conduction edges of insulators other than silica lay 0.5 eV too low on silicon, on average, and 0.5 eV too high on germanium. Barriers for holes were 0.7 eV too high on average, and Al₂O₃'s and HfO₂'s on silicon 0.9 to 2.3 eV too high. Nine of the alloy channels weren't compared, SiGe among them. The channel's gap, which the barrier for electrons subtracts, is unchecked, as are the density, the permittivity and the bonds.", "properties": {}}, "caveats": ["The potential feels no long-range field, and it sets where the ions near the interface end up, and so the interface's dipole. Melting eight pairs again in r²SCAN moved their mean barriers by up to 0.7 eV, and the standard errors leave that out.", "A stack has a gap if r²SCAN gives it over 0.3 eV at its one k-point. The others are averaged in, and the mean is unsound if they are the majority.", "By our own rule, a cell is partly crystallised if its cations' strongest Bragg peak is over half a perfect crystal's. Glassy ones have 0.15 to 0.4 of it, and some lie between.", "The hybrid's gaps of these glasses can miss those of real films by about 2 eV either way. Silica's is 9.9 eV against a measured 8.9 (Afanas'ev and Stesmans, 2000)."], "this_stack": {"electron_barrier_ev": 2.276, "hole_barrier_ev": 4.441, "r2scan_gap_at_one_k_point_ev": 1.045}, "mean_of_all_stacks": {"electron_barrier_ev": 2.854, "hole_barrier_ev": 3.862, "percent_with_a_gap": 100.0}, "partly_crystallised": false, "strongest_bragg_peak_of_the_cations": 0.175, "mean_atom_of_the_channel_faces": {"bonds_to_insulator_anions": 2.062, "bonds_to_insulator_cations": 0.0, "bonds_along_the_face": 0.0, "share_with_under_four_bonds": 0.0}, "largest_force_left_ev_angstrom": 0.114, "quench_ps": 13.8, "structure_from_learned_potential": {"lattice_angstrom": [[11.229, 0.0, 0.0], [0.0, 11.229, 0.0], [0.0, 0.0, 32.246]], "sites_fractional": [["Ge", 0.0179, 0.0209, 0.4409], ["Ge", 0.2292, 0.2319, 0.4373], ["Ge", 0.0026, 0.4862, 0.4396], ["Ge", 0.2582, 0.7747, 0.4253], ["Ge", 0.484, 0.966, 0.4344], ["Ge", 0.7767, 0.283, 0.4347], ["Ge", 0.5305, 0.5187, 0.4296], ["Ge", 0.7296, 0.7339, 0.4379], ["Ge", 0.3791, 0.1241, 0.3948], ["Ge", 0.3748, 0.6224, 0.3899], ["Ge", 0.8759, 0.1246, 0.3948], ["Ge", 0.8821, 0.6274, 0.3962], ["Si", 0.1287, 0.3757, 0.392], ["Si", 0.1225, 0.8944, 0.3887], ["Si", 0.6396, 0.3832, 0.3879], ["Si", 0.6294, 0.871, 0.3905], ["Si", 0.2532, 0.0077, 0.3481], ["Si", 0.2499, 0.4973, 0.3489], ["Si", 0.7509, 0.0011, 0.3504], ["Si", 0.7606, 0.507, 0.3482], ["Ge", 0.0008, 0.2503, 0.3497], ["Ge", 0.0016, 0.7555, 0.3502], ["Ge", 0.5045, 0.2536, 0.3504], ["Ge", 0.5016, 0.7506, 0.3478], ["Ge", 0.1264, 0.1236, 0.3047], ["Ge", 0.3736, 0.3764, 0.3047], ["Ge", 0.1264, 0.6236, 0.3047], ["Ge", 0.3736, 0.8764, 0.3047], ["Ge", 0.6264, 0.1236, 0.3047], ["Ge", 0.8736, 0.3764, 0.3047], ["Ge", 0.6264, 0.6236, 0.3047], ["Ge", 0.8736, 0.8764, 0.3047], ["Ge", 0.0014, 0.9986, 0.2602], ["Ge", 0.2486, 0.2514, 0.2602], ["Ge", 0.0014, 0.4986, 0.2602], ["Ge", 0.2486, 0.7514, 0.2602], ["Ge", 0.5014, 0.9986, 0.2602], ["Ge", 0.7486, 0.2514, 0.2602], ["Ge", 0.5014, 0.4986, 0.2602], ["Ge", 0.7486, 0.7514, 0.2602], ["Ge", 0.3736, 0.1236, 0.2167], ["Ge", 0.3736, 0.6236, 0.2167], ["Ge", 0.8736, 0.1236, 0.2167], ["Ge", 0.8736, 0.6236, 0.2167], ["Si", 0.1264, 0.3764, 0.2167], ["Si", 0.1264, 0.8764, 0.2167], ["Si", 0.6264, 0.3764, 0.2167], ["Si", 0.6264, 0.8764, 0.2167], ["Si", 0.2486, 0.9986, 0.1741], ["Si", 0.2486, 0.4986, 0.1741], ["Si", 0.7486, 0.9986, 0.1741], ["Si", 0.7486, 0.4986, 0.1741], ["Ge", 0.0014, 0.2514, 0.1741], ["Ge", 0.0014, 0.7514, 0.1741], ["Ge", 0.5014, 0.2514, 0.1741], ["Ge", 0.5014, 0.7514, 0.1741], ["Ge", 0.1264, 0.1236, 0.1306], ["Ge", 0.3736, 0.3764, 0.1306], ["Ge", 0.1264, 0.6236, 0.1306], ["Ge", 0.3736, 0.8764, 0.1306], ["Ge", 0.6264, 0.1236, 0.1306], ["Ge", 0.8736, 0.3764, 0.1306], ["Ge", 0.6264, 0.6236, 0.1306], ["Ge", 0.8736, 0.8764, 0.1306], ["Ge", 0.997, 0.9992, 0.0872], ["Ge", 0.2578, 0.2494, 0.0833], ["Ge", 0.0076, 0.4917, 0.0855], ["Ge", 0.2554, 0.7476, 0.0851], ["Ge", 0.5072, 0.9946, 0.0838], ["Ge", 0.7501, 0.2538, 0.0848], ["Ge", 0.4982, 0.4994, 0.0874], ["Ge", 0.7599, 0.7507, 0.0857], ["Ge", 0.3746, 0.1102, 0.0378], ["Ge", 0.3659, 0.6026, 0.0401], ["Ge", 0.8766, 0.1244, 0.0418], ["Ge", 0.8824, 0.6173, 0.0429], ["Si", 0.1484, 0.3915, 0.0396], ["Si", 0.1227, 0.8769, 0.0463], ["Si", 0.6248, 0.3845, 0.0432], ["Si", 0.6538, 0.8864, 0.0412], ["Si", 0.2191, 0.9992, 0.9987], ["Si", 0.1873, 0.5207, 0.9776], ["Si", 0.7419, 0.0397, 0.9919], ["Si", 0.7386, 0.5158, 0.0016], ["Ge", 0.0378, 0.2314, 0.0067], ["Ge", 0.0244, 0.7337, 0.0005], ["Ge", 0.5191, 0.239, 0.9997], ["Ge", 0.5316, 0.7291, 0.0144], ["Al", 0.8374, 0.5408, 0.8653], ["O", 0.576, 0.6856, 0.8264], ["O", 0.9808, 0.9395, 0.6758], ["O", 0.3313, 0.364, 0.8723], ["Al", 0.8223, 0.6299, 0.6629], ["O", 0.2793, 0.2926, 0.488], ["O", 0.7289, 0.2431, 0.4856], ["O", 0.7722, 0.7968, 0.4841], ["Al", 0.1741, 0.6201, 0.5022], ["Si", 0.0908, 0.7975, 0.563], ["O", 0.144, 0.6974, 0.8969], ["O", 0.9447, 0.9953, 0.7553], ["O", 0.1941, 0.6979, 0.5516], ["O", 0.1226, 0.341, 0.7434], ["O", 0.8843, 0.1962, 0.7098], ["Al", 0.88, 0.8624, 0.5139], ["Al", 0.1757, 0.7422, 0.7645], ["Al", 0.2223, 0.775, 0.9333], ["Al", 0.3554, 0.7063, 0.5559], ["Al", 0.0728, 0.5511, 0.6987], ["O", 0.4246, 0.8328, 0.5353], ["Al", 0.9768, 0.8013, 0.652], ["Al", 0.4267, 0.2636, 0.6749], ["O", 0.3758, 0.0746, 0.5356], ["O", 0.5615, 0.7604, 0.9054], ["O", 0.0267, 0.0356, 0.9146], ["Al", 0.7349, 0.7926, 0.5924], ["O", 0.9651, 0.426, 0.6877], ["Al", 0.4819, 0.709, 0.6307], ["O", 0.9525, 0.6515, 0.8629], ["O", 0.6854, 0.0955, 0.7215], ["Al", 0.1255, 0.0428, 0.5839], ["O", 0.1263, 0.1281, 0.4585], ["O", 0.1226, 0.2511, 0.8766], ["O", 0.8288, 0.7671, 0.6355], ["Si", 0.5689, 0.2782, 0.8339], ["Al", 0.4359, 0.4357, 0.595], ["O", 0.584, 0.9945, 0.5619], ["Si", 0.4717, 0.8576, 0.9283], ["Al", 0.5711, 0.8199, 0.7941], ["O", 0.1585, 0.0271, 0.7193], ["O", 0.6361, 0.1359, 0.9863], ["O", 0.2128, 0.0117, 0.6294], ["Al", 0.8308, 0.0937, 0.7489], ["O", 0.2734, 0.8718, 0.7696], ["Al", 0.2454, 0.435, 0.7355], ["O", 0.8074, 0.4362, 0.9677], ["O", 0.5298, 0.4171, 0.8224], ["O", 0.5699, 0.75, 0.7454], ["O", 0.5795, 0.2373, 0.6564], ["O", 0.5384, 0.9938, 0.4842], ["O", 0.285, 0.1458, 0.9137], ["O", 0.5302, 0.5067, 0.9138], ["O", 0.8204, 0.5177, 0.623], ["O", 0.6217, 0.6267, 0.4541], ["Al", 0.5837, 0.9784, 0.615], ["Al", 0.9092, 0.3964, 0.6377], ["Al", 0.6191, 0.546, 0.8079], ["O", 0.9749, 0.1055, 0.5906], ["O", 0.342, 0.1399, 0.6899], ["O", 0.599, 0.8212, 0.6221], ["Si", 0.8203, 0.2076, 0.8357], ["O", 0.7028, 0.2834, 0.8509], ["Al", 0.0158, 0.2874, 0.7104], ["O", 0.347, 0.3441, 0.6316], ["Al", 0.0323, 0.3607, 0.8549], ["O", 0.8088, 0.0165, 0.949], ["O", 0.3234, 0.4333, 0.785], ["O", 0.595, 0.4172, 0.598], ["Al", 0.2946, 0.4796, 0.8367], ["O", 0.4845, 0.4216, 0.4686], ["O", 0.1939, 0.4743, 0.6757], ["O", 0.3992, 0.3639, 0.7173], ["O", 0.5019, 0.6327, 0.677], ["O", 0.9331, 0.2886, 0.8231], ["Al", 0.4457, 0.7284, 0.8593], ["O", 0.1436, 0.1204, 0.9831], ["O", 0.4613, 0.8185, 0.9761], ["Al", 0.3179, 0.9736, 0.7284], ["O", 0.6909, 0.6632, 0.5696], ["Al", 0.199, 0.1071, 0.6749], ["O", 0.3318, 0.8848, 0.6852], ["O", 0.6418, 0.9541, 0.7906], ["O", 0.7217, 0.6111, 0.7015], ["O", 0.924, 0.4257, 0.8894], ["O", 0.0744, 0.7947, 0.6121], ["O", 0.3541, 0.8044, 0.9041], ["O", 0.7622, 0.5183, 0.8212], ["Al", 0.5856, 0.0782, 0.7663], ["O", 0.9366, 0.2677, 0.5288], ["O", 0.1381, 0.9283, 0.5506], ["O", 0.4888, 0.1999, 0.8655], ["O", 0.5438, 0.2347, 0.7845], ["O", 0.9784, 0.7587, 0.5355], ["O", 0.4318, 0.0287, 0.761], ["O", 0.1148, 0.2336, 0.6667], ["Si", 0.0352, 0.9405, 0.7225], ["Al", 0.7169, 0.5184, 0.5788], ["Al", 0.738, 0.169, 0.6763], ["O", 0.7212, 0.0585, 0.6313], ["Si", 0.8887, 0.0119, 0.9047], ["O", 0.0067, 0.2641, 0.952], ["O", 0.2961, 0.4693, 0.9515], ["O", 0.8614, 0.8824, 0.8863], ["Al", 0.6237, 0.6228, 0.9238], ["O", 0.9499, 0.9764, 0.4866], ["O", 0.9584, 0.7663, 0.9534], ["Si", 0.3366, 0.9236, 0.6377], ["O", 0.8862, 0.3856, 0.4524], ["O", 0.8125, 0.9158, 0.5645], ["Al", 0.4103, 0.4121, 0.9198], ["O", 0.7395, 0.2022, 0.5666], ["O", 0.3677, 0.8673, 0.448], ["O", 0.1282, 0.4943, 0.8461], ["O", 0.3536, 0.7966, 0.6131], ["O", 0.1344, 0.7137, 0.8144], ["Al", 0.8174, 0.0644, 0.5854], ["O", 0.3515, 0.6115, 0.8513], ["O", 0.4441, 0.8606, 0.8283], ["O", 0.7726, 0.147, 0.7939], ["O", 0.7683, 0.4224, 0.5419], ["O", 0.1826, 0.6729, 0.9788], ["O", 0.4428, 0.0152, 0.6294], ["Al", 0.3095, 0.2106, 0.536], ["O", 0.4292, 0.597, 0.5917], ["Al", 0.3506, 0.9689, 0.8066], ["O", 0.1753, 0.1897, 0.5658], ["O", 0.7991, 0.2838, 0.6402], ["O", 0.1741, 0.5915, 0.7399], ["O", 0.2274, 0.9113, 0.9599], ["O", 0.6461, 0.6226, 0.9808], ["Al", 0.4442, 0.1386, 0.9141], ["O", 0.0724, 0.8067, 0.732], ["Al", 0.4702, 0.3874, 0.7669], ["O", 0.3864, 0.351, 0.5512], ["Al", 0.6641, 0.2797, 0.6107], ["Al", 0.3687, 0.425, 0.502], ["O", 0.3229, 0.5701, 0.513], ["O", 0.7722, 0.6305, 0.9056], ["O", 0.1661, 0.7279, 0.4651], ["Al", 0.2737, 0.2105, 0.8627], ["O", 0.4969, 0.9964, 0.9232], ["O", 0.8436, 0.1167, 0.8738], ["Si", 0.7954, 0.29, 0.527], ["Si", 0.4757, 0.9683, 0.5295], ["Al", 0.0282, 0.2488, 0.5697], ["O", 0.0781, 0.5072, 0.487], ["O", 0.0546, 0.4995, 0.9602], ["Si", 0.5874, 0.6329, 0.7179], ["Al", 0.1834, 0.3584, 0.6408], ["O", 0.288, 0.0925, 0.829], ["O", 0.4699, 0.272, 0.9461], ["Si", 0.098, 0.6431, 0.8543], ["O", 0.044, 0.3663, 0.6072], ["Al", 0.8916, 0.7442, 0.9054], ["Al", 0.1186, 0.1563, 0.9237], ["O", 0.5646, 0.5199, 0.7538], ["O", 0.9755, 0.6559, 0.6773], ["Al", 0.9423, 0.4073, 0.943]]}, "structure_after_r2scan": {"lattice_angstrom": [[11.229, 0.0, 0.0], [0.0, 11.229, 0.0], [0.0, 0.0, 32.246]], "sites_fractional": [["Ge", 0.0096, 0.0144, 0.439], ["Ge", 0.2186, 0.2253, 0.4349], ["Ge", 0.9919, 0.4782, 0.437], ["Ge", 0.2509, 0.77, 0.424], ["Ge", 0.4747, 0.9622, 0.4338], ["Ge", 0.7668, 0.2783, 0.4331], ["Ge", 0.5219, 0.5135, 0.4294], ["Ge", 0.719, 0.7299, 0.4365], ["Ge", 0.3741, 0.1218, 0.3949], ["Ge", 0.3685, 0.6181, 0.3902], ["Ge", 0.8685, 0.1209, 0.3944], ["Ge", 0.876, 0.6257, 0.3965], ["Si", 0.1224, 0.3717, 0.3909], ["Si", 0.1179, 0.8901, 0.3877], ["Si", 0.6329, 0.3816, 0.3874], ["Si", 0.6224, 0.8693, 0.3906], ["Si", 0.2502, 0.0048, 0.3477], ["Si", 0.2463, 0.4941, 0.3481], ["Si", 0.7463, 0.9971, 0.3496], ["Si", 0.7573, 0.5046, 0.3479], ["Ge", 0.9962, 0.2459, 0.3488], ["Ge", 0.9976, 0.7517, 0.3494], ["Ge", 0.5006, 0.2508, 0.3497], ["Ge", 0.4975, 0.747, 0.3476], ["Ge", 0.1264, 0.1236, 0.3047], ["Ge", 0.3736, 0.3764, 0.3047], ["Ge", 0.1264, 0.6236, 0.3047], ["Ge", 0.3736, 0.8764, 0.3047], ["Ge", 0.6264, 0.1236, 0.3047], ["Ge", 0.8736, 0.3764, 0.3047], ["Ge", 0.6264, 0.6236, 0.3047], ["Ge", 0.8736, 0.8764, 0.3047], ["Ge", 0.0014, 0.9986, 0.2602], ["Ge", 0.2486, 0.2514, 0.2602], ["Ge", 0.0014, 0.4986, 0.2602], ["Ge", 0.2486, 0.7514, 0.2602], ["Ge", 0.5014, 0.9986, 0.2602], ["Ge", 0.7486, 0.2514, 0.2602], ["Ge", 0.5014, 0.4986, 0.2602], ["Ge", 0.7486, 0.7514, 0.2602], ["Ge", 0.3736, 0.1236, 0.2167], ["Ge", 0.3736, 0.6236, 0.2167], ["Ge", 0.8736, 0.1236, 0.2167], ["Ge", 0.8736, 0.6236, 0.2167], ["Si", 0.1264, 0.3764, 0.2167], ["Si", 0.1264, 0.8764, 0.2167], ["Si", 0.6264, 0.3764, 0.2167], ["Si", 0.6264, 0.8764, 0.2167], ["Si", 0.2486, 0.9986, 0.1741], ["Si", 0.2486, 0.4986, 0.1741], ["Si", 0.7486, 0.9986, 0.1741], ["Si", 0.7486, 0.4986, 0.1741], ["Ge", 0.0014, 0.2514, 0.1741], ["Ge", 0.0014, 0.7514, 0.1741], ["Ge", 0.5014, 0.2514, 0.1741], ["Ge", 0.5014, 0.7514, 0.1741], ["Ge", 0.1264, 0.1236, 0.1306], ["Ge", 0.3736, 0.3764, 0.1306], ["Ge", 0.1264, 0.6236, 0.1306], ["Ge", 0.3736, 0.8764, 0.1306], ["Ge", 0.6264, 0.1236, 0.1306], ["Ge", 0.8736, 0.3764, 0.1306], ["Ge", 0.6264, 0.6236, 0.1306], ["Ge", 0.8736, 0.8764, 0.1306], ["Ge", 0.9947, 1.0, 0.0872], ["Ge", 0.255, 0.2502, 0.0829], ["Ge", 0.0043, 0.4933, 0.0859], ["Ge", 0.2536, 0.7471, 0.0851], ["Ge", 0.5041, 0.9957, 0.0838], ["Ge", 0.7471, 0.2544, 0.0853], ["Ge", 0.4949, 0.5014, 0.0875], ["Ge", 0.7565, 0.7532, 0.0855], ["Ge", 0.3675, 0.1069, 0.0367], ["Ge", 0.3585, 0.5997, 0.0394], ["Ge", 0.8693, 0.123, 0.0417], ["Ge", 0.8738, 0.6147, 0.0428], ["Si", 0.1408, 0.3911, 0.0391], ["Si", 0.1164, 0.8732, 0.0462], ["Si", 0.6173, 0.3814, 0.0436], ["Si", 0.6463, 0.8851, 0.04], ["Si", 0.2084, 0.9963, 0.9982], ["Si", 0.174, 0.5171, 0.9771], ["Si", 0.7322, 0.0384, 0.993], ["Si", 0.7269, 0.5134, 0.0017], ["Ge", 0.0281, 0.2312, 0.0068], ["Ge", 0.0119, 0.733, 0.0003], ["Ge", 0.5111, 0.2361, 0.9995], ["Ge", 0.5192, 0.7293, 0.0155], ["Al", 0.8192, 0.5367, 0.8652], ["O", 0.5529, 0.6785, 0.8245], ["O", 0.9591, 0.9256, 0.6723], ["O", 0.3156, 0.3569, 0.872], ["Al", 0.7971, 0.6215, 0.6613], ["O", 0.2672, 0.2854, 0.4858], ["O", 0.7125, 0.2359, 0.4833], ["O", 0.7558, 0.7945, 0.4833], ["Al", 0.1602, 0.6134, 0.4992], ["Si", 0.0733, 0.7858, 0.5614], ["O", 0.1264, 0.697, 0.8965], ["O", 0.9104, 0.9778, 0.7514], ["O", 0.1768, 0.688, 0.549], ["O", 0.0975, 0.3324, 0.7431], ["O", 0.8586, 0.1865, 0.7096], ["Al", 0.8653, 0.8583, 0.5124], ["Al", 0.1504, 0.7344, 0.7635], ["Al", 0.207, 0.7717, 0.9332], ["Al", 0.3387, 0.6921, 0.5513], ["Al", 0.0472, 0.5415, 0.6985], ["O", 0.405, 0.8244, 0.5343], ["Al", 0.9554, 0.7869, 0.6491], ["Al", 0.4, 0.2529, 0.6747], ["O", 0.3542, 0.0668, 0.5348], ["O", 0.5457, 0.7547, 0.9048], ["O", 0.0123, 0.0315, 0.915], ["Al", 0.7114, 0.7828, 0.5898], ["O", 0.9391, 0.4158, 0.6872], ["Al", 0.4582, 0.7005, 0.629], ["O", 0.9356, 0.6459, 0.8631], ["O", 0.658, 0.091, 0.7214], ["Al", 0.1042, 0.0346, 0.5819], ["O", 0.1156, 0.1236, 0.457], ["O", 0.1062, 0.2456, 0.8767], ["O", 0.8075, 0.7553, 0.6321], ["Si", 0.5499, 0.2688, 0.8329], ["Al", 0.4104, 0.4267, 0.5949], ["O", 0.56, 0.9868, 0.5626], ["Si", 0.4558, 0.8509, 0.9282], ["Al", 0.5446, 0.8113, 0.7919], ["O", 0.1265, 0.0192, 0.7181], ["O", 0.6284, 0.1356, 0.9843], ["O", 0.1896, 0.0044, 0.6279], ["Al", 0.8026, 0.0836, 0.7487], ["O", 0.2433, 0.8676, 0.7693], ["Al", 0.2205, 0.4264, 0.7355], ["O", 0.7941, 0.4345, 0.9672], ["O", 0.5107, 0.4078, 0.8207], ["O", 0.5381, 0.7418, 0.7433], ["O", 0.553, 0.2275, 0.6557], ["O", 0.5228, 0.9885, 0.4847], ["O", 0.2695, 0.141, 0.9139], ["O", 0.5165, 0.5008, 0.9132], ["O", 0.7932, 0.5069, 0.6224], ["O", 0.6101, 0.6245, 0.453], ["Al", 0.5602, 0.9681, 0.6155], ["Al", 0.8829, 0.3865, 0.6373], ["Al", 0.5987, 0.5383, 0.807], ["O", 0.953, 0.0958, 0.5893], ["O", 0.3116, 0.1309, 0.69], ["O", 0.5775, 0.8111, 0.621], ["Si", 0.8033, 0.201, 0.8363], ["O", 0.6835, 0.2764, 0.8499], ["Al", 0.9899, 0.2782, 0.7105], ["O", 0.3202, 0.3347, 0.6312], ["Al", 0.0144, 0.3548, 0.8556], ["O", 0.7968, 0.0101, 0.9498], ["O", 0.3009, 0.4254, 0.7849], ["O", 0.5688, 0.406, 0.5972], ["Al", 0.2754, 0.4722, 0.8368], ["O", 0.4748, 0.4169, 0.4687], ["O", 0.1684, 0.4646, 0.6758], ["O", 0.3748, 0.3537, 0.7171], ["O", 0.4779, 0.6214, 0.6749], ["O", 0.9147, 0.2841, 0.8237], ["Al", 0.4258, 0.7215, 0.8589], ["O", 0.1325, 0.118, 0.9833], ["O", 0.4437, 0.8097, 0.9756], ["Al", 0.2861, 0.9698, 0.7278], ["O", 0.6638, 0.6521, 0.5686], ["Al", 0.1695, 0.0972, 0.6735], ["O", 0.2995, 0.8778, 0.6854], ["O", 0.6154, 0.9457, 0.7876], ["O", 0.6973, 0.6073, 0.7005], ["O", 0.9064, 0.4216, 0.8894], ["O", 0.0567, 0.7764, 0.6105], ["O", 0.3385, 0.7975, 0.9036], ["O", 0.742, 0.5153, 0.8212], ["Al", 0.5541, 0.0685, 0.7643], ["O", 0.9129, 0.2597, 0.5284], ["O", 0.1201, 0.9174, 0.5501], ["O", 0.4704, 0.191, 0.8649], ["O", 0.5221, 0.2242, 0.7838], ["O", 0.9596, 0.7509, 0.5341], ["O", 0.4023, 0.0216, 0.76], ["O", 0.0875, 0.2252, 0.6663], ["Si", 0.0064, 0.9279, 0.7199], ["Al", 0.6904, 0.5076, 0.5782], ["Al", 0.7127, 0.1602, 0.6758], ["O", 0.6982, 0.0493, 0.6311], ["Si", 0.8743, 0.0076, 0.9054], ["O", 0.9948, 0.2615, 0.952], ["O", 0.2807, 0.468, 0.9493], ["O", 0.8475, 0.879, 0.886], ["Al", 0.6084, 0.6179, 0.9241], ["O", 0.9398, 0.9688, 0.4846], ["O", 0.9419, 0.7622, 0.9536], ["Si", 0.3125, 0.9146, 0.638], ["O", 0.8757, 0.3799, 0.4511], ["O", 0.791, 0.9078, 0.563], ["Al", 0.3955, 0.4072, 0.9192], ["O", 0.7159, 0.1916, 0.5656], ["O", 0.3585, 0.8635, 0.4469], ["O", 0.1105, 0.4883, 0.8468], ["O", 0.3321, 0.7895, 0.6133], ["O", 0.1138, 0.7048, 0.8137], ["Al", 0.7943, 0.0546, 0.585], ["O", 0.3318, 0.6039, 0.8515], ["O", 0.4193, 0.8515, 0.8264], ["O", 0.7592, 0.1356, 0.7953], ["O", 0.7411, 0.4114, 0.5414], ["O", 0.1685, 0.6702, 0.9783], ["O", 0.4211, 0.0052, 0.6316], ["Al", 0.2878, 0.2033, 0.5342], ["O", 0.4052, 0.5878, 0.5902], ["Al", 0.3236, 0.9603, 0.8061], ["O", 0.1521, 0.1817, 0.5636], ["O", 0.7728, 0.2739, 0.6395], ["O", 0.149, 0.5825, 0.7396], ["O", 0.2144, 0.9102, 0.9586], ["O", 0.6341, 0.618, 0.9807], ["Al", 0.4286, 0.1333, 0.9144], ["O", 0.047, 0.7958, 0.7306], ["Al", 0.4472, 0.3798, 0.7663], ["O", 0.3623, 0.3442, 0.5506], ["Al", 0.6378, 0.2686, 0.6098], ["Al", 0.3552, 0.4169, 0.5007], ["O", 0.3105, 0.5648, 0.5103], ["O", 0.7558, 0.6279, 0.9053], ["O", 0.1553, 0.7237, 0.4631], ["Al", 0.2569, 0.2034, 0.8627], ["O", 0.4796, 0.9901, 0.9233], ["O", 0.8271, 0.1147, 0.8757], ["Si", 0.7718, 0.2801, 0.5262], ["Si", 0.4551, 0.9609, 0.5289], ["Al", 0.0051, 0.2402, 0.5689], ["O", 0.0667, 0.4994, 0.4846], ["O", 0.041, 0.4965, 0.9595], ["Si", 0.5617, 0.6245, 0.7164], ["Al", 0.1568, 0.3499, 0.6407], ["O", 0.2662, 0.0854, 0.829], ["O", 0.4553, 0.2674, 0.946], ["Si", 0.0809, 0.6375, 0.8546], ["O", 0.019, 0.3574, 0.6067], ["Al", 0.876, 0.7403, 0.9051], ["Al", 0.1037, 0.1523, 0.9243], ["O", 0.5422, 0.5119, 0.7526], ["O", 0.9504, 0.6442, 0.6755], ["Al", 0.9287, 0.4043, 0.9429]]}, "definitions": "The barrier for holes is the channel's valence edge less the insulator's, and that for electrons is the insulator's conduction edge less the channel's. By our own rule, the glass's valence edge passes over one filled level for every 20 anions, which in oxides usually puts it 0.2 to 0.7 eV under the highest, and with nitrogen can put it further. Its conduction edge passes over up to as many empty levels that are spread over fewer than ten atoms.", "run_times": ["r²SCAN and HSE06 on the channel's crystal in our DFT code (8 atoms): 227 s on 16 vCPUs (AMD EPYC).", "melt, quench and vibrations of the glass with PET-MAD, 6 runs (117 atoms): 1,820 to 1,961 s each on 4 vCPUs (AMD EPYC).", "r²SCAN relaxation of the glass in our DFT code, 6 runs (117 atoms): 81 to 266 s each on 16 vCPUs (AMD EPYC).", "levels of the glass in our DFT code, once with HSE06 and twice with dielectric-dependent PBE0, 6 runs (117 atoms): 115 to 319 s each on 16 vCPUs (AMD EPYC).", "melt and quench of the insulator on the channel with PET-MAD, 10 runs (247 atoms): 513 to 1,923 s each on 16 vCPUs (AMD EPYC, Intel Xeon).", "r²SCAN relaxation of the stack in our DFT code, 10 runs (247 atoms): 156 to 688 s each on 16 vCPUs (AMD EPYC, Intel Xeon)."]}